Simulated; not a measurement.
{"formula": "GaAl2N3", "space_group": "Cm", "property": "point defect", "of": {"defect": "Al vacancy", "site": ["Al", "2a", 0.3866, 0, 0.2773]}, "method": {"name": "r²SCAN supercell at one k-point, searched from several starting structures in PBEsol, corrected for its size, and set against HSE06's band edges", "program": "VASP 6.6.1, with our DFT code for the band edges and the permittivity, and pydefect 0.10.1 for the correction", "known_error": "This sort of defect wasn't checked systematically, but donors' levels deeper than 0.1 eV were 0.4 eV from measured ones on average, and anion vacancies' 0.6 eV, and localised holes were up to 0.8 eV too deep; formation energies were 0.5 eV off for Schottky and Frenkel pairs, nearly all in halides, and a like calculation of neutral oxygen vacancies was 0.8 eV off."}, "notes": ["At a charge of −1 or above, the vacancy's holes can bond the anions around it in many ways. So further starting structures brought those anions together, or moved one towards the empty site. The most promising new structures, if any, were also relaxed in r²SCAN, and count where it finds them clearly lower. A still lower one isn't ruled out.", "N₂ is taken as no richer than at 1000 K and 1 bar, and all else is at 0 K.", "The remaining notes are on the crystal's structure and ground state.", "The gap in r²SCAN is typically 20 to 30% too narrow, by our tests."], "caution": "Some of these results are doubtful; see the notes after them.", "values": {"host_band_gap_eV": 4.68, "stable_charges": null, "transition_levels": [{"charges": "-1/-2", "above_valence_band_eV": null, "below_conduction_band_eV": null}, {"charges": "-2/-3", "above_valence_band_eV": 2.92, "below_conduction_band_eV": 1.77, "kind": "hole localised at the defect"}], "formation_energy_with_fermi_level_at_valence_band_top_eV": {"+2": 6.14, "+1": 7.32, "-1": null, "-2": 11.32, "-3": 14.23}, "formation_energy_with_fermi_level_in_mid_gap_eV": 6.63, "growth_for_these_energies": {"favours_the_defect": "most", "chemical_potentials_from_elements_at_0_K_eV": {"Al": -2.23}, "in_equilibrium_with": ["the phases into which the crystal would decompose, in its place", "N₂ gas at 1000 K and 1 bar", "solid AlN from the Materials Project"]}, "opposite_growth": {"chemical_potentials_from_elements_at_0_K_eV": {"Al": -1.96}, "in_equilibrium_with": ["the phases into which the crystal would decompose, in its place", "elemental Ga", "solid AlN from the Materials Project", "solid GaN from the Materials Project"], "adds_to_formation_energy_eV": 0.28}, "unpaired_electrons": {"-2": 1, "-3": 0}, "capture_of_a_carrier": {"charge_before": -2, "captures": "electron", "zero_phonon_line_eV": 1.77, "relaxation_energy_eV": 0.7, "mean_phonon_energy_meV": 82, "huang_rhys_factor": 8.5, "classical_barrier_to_nonradiative_capture_eV": 0.41, "emission_peak_if_radiative_eV": 1.07, "emission_width_at_300_K_eV": 0.59}}, "structure": {"cell": {"a": 11.475, "b": 3.131, "c": 7.414, "beta": 104.81}, "sites": [["Ga", "2a", 0, 0, 0], ["Ga", "2a", 0.3325, 0, 0.6641], ["Al", "2a", 0.0556, 0, 0.6086], ["Al", "2a", 0.3866, 0, 0.2773], ["Al", "2a", 0.6655, 0, 0.3325], ["Al", "2a", 0.7208, 0, 0.945], ["N", "2a", 0.1281, 0, 0.8691], ["N", "2a", 0.1785, 0, 0.4785], ["N", "2a", 0.4621, 0, 0.5367], ["N", "2a", 0.5144, 0, 0.1574], ["N", "2a", 0.7913, 0, 0.2067], ["N", "2a", 0.8451, 0, 0.8202]], "relaxed_in": "r²SCAN", "starting_structure": "a calculated one from the Materials Project"}, "ground_state": {"method": "r²SCAN", "program": "our DFT code", "energy_above_hull_meV_per_atom": 6, "magnetic_order": "none"}, "notes_on_the_results": {"notes": ["Charges from +3 to −3 were calculated, in a supercell of 96 atoms whose images lie 9.7 Å apart. There, at one mean-value k-point, away from Γ, VASP relaxed 50 defect structures with PBEsol, and then, with r²SCAN, the best at each charge that the defect held. A relaxation stops, often at its first step in the second functional, once it is predicted to gain under 4 meV more in the first or 8 meV in the second, and that gain is counted. One that runs out of steps may have up to 50 meV left. The size correction (after Kumagai and Oba) uses a static permittivity of 8.3 to 9.5 by axis. Of three sites it is on the one that is lowest at a charge of −3, by 0.26 and 0.43 eV in PBEsol. Its other charges were started only there, and on another site its levels may differ. Of the four sites that Al has, only three were calculated.", "Aligned by the mean electrostatic potential, HSE06's valence-band top lies 0.63 eV below r²SCAN's, and its conduction-band bottom 0.16 eV above r²SCAN's, whose gap is 3.89 eV with the supercell's settings. Unless it is said below, a deep level stays put while those edges move, so its depth changes by that edge's shift.", "At the level (−2/−3) the hole is localised on a single N (one with 3 Al neighbours). Its energy is taken from the orbital that it empties, in the distorted cell with that orbital filled, since r²SCAN would spread it out, and moves with the valence-band top from r²SCAN to HSE06.", "At a charge of −3, its 4 nearest N (at first 1.90 Å away) move by 0.2 to 0.6 Å outwards. At a charge of +1, one N atom nearby moves 2.1 Å, into the empty site, and then has 3 N at 1.55 to 1.59 Å. At a charge of +2, with one unpaired electron and 53% of the atoms' spin on one N, one N atom nearby moves 2.3 Å, into the empty site, and then has 3 N at 1.48 Å. At a charge of −2 the defect has the localised hole. 74% of its orbital is on one N. The N's 3 bonds to Al, of 1.80 Å, lengthen by 0.07 Å.", "These energies put the crystal 6 meV per atom above its competing phases of other formulas, which is within the functional's error, so it is taken as level with them, which narrows the chemical potentials' range or fixes them.", "At a charge of −2 the defect can capture an electron from the conduction-band bottom, which frees 1.77 eV. The atoms then move, by 1.1 amu^½ Å in mass-weighted distance, and give 0.70 eV to phonons, so the emission peaks at 1.07 eV. Of that relaxation, 0.21 eV is the correction for the cell's size, mostly for the ions' polarisation beyond it. The motion and its forces are only those within the cell. By the forces that set off that motion, the phonons' mean energy is 82 meV, and so the Huang–Rhys factor is 8.5. That makes the band 0.56 eV wide at half its height in the cold, and 0.59 eV at 300 K. The two states' parabolas cross 0.41 eV up, which is the classical barrier to capture without light. Any error in HSE06's gap passes into these energies. Stiff modes rule the phonons' mean energy, so the Huang–Rhys factor is a lower bound. In our tests in GaN, this method's emission peaks were 0.15 to 0.9 eV too low.", "These further numbers aren't settled. States at a charge of +3, 0 and −1 aren't counted, since this method can't put a further, loosely held hole on the same footing as the trapped first one. If they are counted, then by r²SCAN's own states, at +3, +2, +1, 0, −1, −2 and −3, without the trapped one, (+3/0) lies 0.70 eV above the valence-band top, (0/−1) lies 1.95 eV above the valence-band top and (−1/−2) lies 2.27 eV below the conduction-band bottom.", "With the Fermi level at the valence-band top, Ga on Al's site and a distant vacancy of Ga together cost 1.7 eV less, so there this vacancy may turn into such a pair. With the Fermi level at the valence-band top, N on Al's site and a distant vacancy of N together cost 1.6 eV less, so there this vacancy may turn into such a pair. Whether the perfect crystal traps a hole as deeply isn't known. Whether a charge more positive than −1 is stable isn't known, since that turns on an energy that this method can't give.", "These numbers aren't settled, and are only for information. The charges that came out stable are +2, +1, −2 and −3. With the Fermi level at the valence-band top, the formation energy came out at 11.07 eV or less at a charge of −1. A bound isn't a run's energy, but that of the next charge with a weakly bound carrier added. Counted from the valence-band top, the runs put the level (+2/+1) at 1.18 eV and the level (+1/−2) at 1.33 eV.", "The size correction reaches 2.4 eV, so the energy at a charge of −3 is less sure. At a charge of +1 and +2 it has in effect become N on Al's site beside a vacancy of N. No barrier to that change was calculated, so a plain vacancy may persist, with other levels. Only the nearest neighbours are listed, so longer bonds may be left out. HSE06 often makes so wide a gap too narrow, by a few tenths of an eV or, in the widest, by over 2 eV, so levels may lie further from one edge or both than is given, and one just inside the true gap may be missed. The edges' error also passes into the formation energies of charged states, and of those with a shallow or localised carrier."]}, "run_times": {"this_property": ["Our DFT code, r²SCAN single point (12 atoms, 81 k-points): 15 s on 4 vCPUs (AMD EPYC 7R13).", "Our DFT code, HSE06 single point (12 atoms, 48 k-points): 28 s on 16 vCPUs (AMD EPYC).", "Our DFT code, r²SCAN single point with band energies (12 atoms, 162 k-points, bands at 4 k-points): 13 s on 4 vCPUs (AMD EPYC).", "Our DFT code, r²SCAN DFPT Γ-point phonons, permittivity and Born charges with their ground state (12 atoms, 81 k-points, further k-points of its own for the field's response): 54 s on 4 vCPUs (Intel Xeon 6975P-C).", "pydefect, finite-size charge corrections, 60 runs: 2 to 6 s each on 4 vCPUs, summing to 2.9 min.", "Its runs, timed or not, include those on the perfect crystal, and any on an element, but not those behind its hull of competing phases."]}}